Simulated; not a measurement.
{"formula": "AgCdFeF6", "space_group": "P4_2nm", "property": "refractive index and optical absorption", "method": {"name": "r²SCAN+U by independent particles, moved to HSE06's gap, without excitons, local fields, phonons or spin–orbit coupling", "program": "dft", "known_error": "We have no test on magnets, and in our tests on 54 other crystals with direct gaps over 1.2 eV, it missed the refractive index measured below the gap by 3% on average."}, "notes": ["In a magnet one shift for all transitions is crude, and those within an ion's own shell, which colour many such crystals, are missing.", "The onsets share the error of HSE06's gap. In our tests on 44 magnetic insulators of 3d metals, HSE06 missed the measured gap, mostly an edge of absorption, by 0.7 eV on average, and was usually too wide.", "The remaining notes are on the crystal's structure and ground state.", "In our tests on five chlorides and bromides, the gap in r²SCAN with a U was up to 1.5 eV too narrow. We have tested no fluoride, whose gap may be several eV too narrow.", "r²SCAN+U can choose the wrong magnetic order, or give one to a crystal that really has none."], "structure": {"cell": {"a": 5.086, "c": 10.074}, "sites": [["Ag", "2a", 0, 0, 0], ["Cd", "2a", 0, 0, 0.3271], ["Fe", "2a", 0, 0, 0.6645], ["F", "4c", 0.1742, 0.1742, 0.5149], ["F", "4c", 0.1948, 0.1948, 0.7992], ["F", "4c", 0.2313, 0.2313, 0.1772]], "relaxed_in": "r²SCAN+U (U = 2.5 eV on Fe)", "starting_structure": "a calculated one from the Alexandria database"}, "values": {"refractive_index_at_long_wavelengths": 1.61, "electronic_permittivity": 2.58, "refractive_index_at_589_nm": 1.64, "refractive_index_at_589_nm_by_polarisation": {"across c": 1.64, "along c": 1.65}, "birefringence_at_long_wavelengths": 0.009, "birefringence_at_589_nm": 0.005, "abbe_number": 18, "onset_of_direct_absorption_at_1_per_μm_eV": 3.3, "onset_above_band_gap_eV": 0.03, "onset_of_direct_absorption_at_10_per_μm_eV": 3.34, "direct_absorption_at_589_nm_per_μm": 0, "efficiency_of_an_ideal_solar_cell_0.5_μm_thick_by_direct_absorption_percent": 2.0}, "ground_state": {"method": "r²SCAN+U", "program": "dft", "energy_above_hull_meV_per_atom": 37, "magnetic_order": "antiferromagnetic"}, "notes_on_the_results": {"notes": ["Every transition is moved up by 1.41 eV, which makes the least direct gap 3.30 eV, as in HSE06. The band gap in HSE06 is 3.27 eV, and without phonons nothing is absorbed between the two.", "The transition across r²SCAN+U's least direct gap is weak: its Kane energy 2|p|²/m is 0.02 eV, as a mean over polarisations (0.00 across c and 0.04 along c). That is summed over the 2 transitions within about 0.03 eV of the lowest. No transition at that point up to 3.0 eV higher has a mean Kane energy of 1 eV. But absorption is strong just above that gap, so the transition across the least direct gap doesn't describe the edge.", "Up to 10 eV, the mean ε₂, smoothed by 0.1 eV, has 7 peaks, of which the lowest in energy and the most prominent are 0.83 at 3.4 eV, 1.3 at 4.4 eV, 1.9 at 7.3 eV and 1.8 at 9.0 eV."]}, "run_times": {"this_property": ["HSE06 single point with band energies (36 atoms, 16 k-points, bands at 3 k-points, spin-polarised): 2.5 min on 32 vCPUs (Intel Xeon).", "r²SCAN+U single point with independent-particle optics (36 atoms, 72 k-points, 324 bands, k·p interpolation between the k-points, spin-polarised): 3.6 min on 16 vCPUs (Intel Xeon).", "r²SCAN+U single point with independent-particle optics (36 atoms, 72 k-points, 1 k-point for the optics, 72 empty bands, spin-polarised): 55 s on 16 vCPUs (Intel Xeon).", "Together these used 2.5 vCPU-hours."]}}